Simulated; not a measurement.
{"what": "Modifying a surface, as before an etch: OH replaced by Cl, on hydroxylated rutile SnO₂(110), with 4.7 terminal OH and 4.7 bridging OH per nm²", "coverage": "9 exchanges in the cell, which is 7.0 per nm², or 3/2 for each (1×1) cell of the unreconstructed face", "series": "The coverage changes, through 1, 3, 6, 9 and 12 in the cell.", "method": "Plane-wave PAW DFT in our DFT code, with a smooth cutoff centred on 570 eV, a Γ-centred 2×2 mesh, a dipole correction, and Gaussian smearing of 0.02 eV, extrapolated to zero. Slabs and gases were relaxed in r²SCAN+rVV10. RPBE, rev-vdW-DF2 and HSE06 are single points on the r²SCAN+rVV10 structures and lattice, and of those only rev-vdW-DF2 has dispersion. The cell keeps the untreated lattice, so a modified layer can be strained. Energies have no zero-point, thermal or spin–orbit terms, and none is a barrier. Each slab's energy had a search for lower electronic states, spin-polarised ones included (a lighter one in HSE06). Each gas is the lowest of a few shapes, in each functional's own lowest spin, which needn't be the measured ground state.", "starting_surface": "Sn₄₈H₂₄O₁₀₈, over 128.8 Å². The slab was cut from the bulk crystal, with 4 trilayers, of which the lowest 2 are held. Water was split on it, at places that were sought with the learned potential PET-MAD and ranked in r²SCAN+rVV10. Its back has the same ending, which is held too. Binding on this face changes with the number of layers. On the bare slab, split water is bound about 0.1 eV (6%) more weakly than with five or six.", "search": "Basin hopping with short anneals, on the learned potentials PET-MAD-XS and PET-MAD-S (1.6), which have no spin, tried 14,294 structures, with the added atoms on the surface, in its bonds and beneath it. The lowest structures with other added elements were also tried here, first on a learned potential. The surface's own atoms could move, but none was added or lost beyond the exchange, which fixes only the net composition. A structure didn't count if a molecule had come off (but for a hydride that hydrogen bonds hold), if two like added atoms had bonded, if one lay among the held atoms, or if it stood over 6 Å above the starting top. DFT calculated 16 of them and relaxed 7, with PET-MAD-S choosing the optimiser's steps. The lowest in this cell needn't be the real surface's form, nor one that it can reach.", "known_errors": "This surface's values haven't been checked against measurements. On elemental metals, r²SCAN+rVV10 overbound 14 measured adatoms by a mean 12% of their bonds (0.41 eV), and RPBE erred by 5%. Against nine measured enthalpies of reactions among main-group gases, the bare electronic energies were off by a mean 2% (0.16 eV) in r²SCAN+rVV10, 8% in RPBE, 5% in rev-vdW-DF2 and 2% in HSE06. Against four of tungsten's fluorides, which also lack spin–orbit coupling, r²SCAN+rVV10 overbound by a mean 7% (0.9 eV). Removal energies haven't been checked against measurements, and aren't etch rates. They can jump by several eV between coverages, with how well the hole heals. Of about 1,600 whose remaining atoms another calculation also reached, a fifth were over 10% lower with the rest in its lowest known form. RPBE's removal energies can be far below the others'. In one test each on Si, TiN and HfO₂, relaxing the slabs in RPBE at its own volume raised them by 1, 5 and 19% (up to 0.65 eV), which closed under a fifth of that difference. A second search, twice as hard and from another seed, ended over 0.05 eV a cell above or below the first in 3 of 78 plain overlayers, and in 33 of 76 rebuilt layers. Those 33 differed by a median 3% of the mean reaction energy (0.04 eV), and four by over 10%. On the same structures and one k-point, VASP differed from our DFT code by a mean 0.7% in both 173 reaction energies (0.01 eV) and 100 removal energies (0.03 eV).", "lowest_structure_in_r²SCAN+rVV10": "The added atoms lie on the surface, and break none of its back bonds.", "reaction_energies_eV (negative is downhill)": [{"reaction": "OH(surface) + HCl(g) → Cl(surface) + H₂O(g)", "mean_from_the_starting_surface": {"r²SCAN+rVV10": -0.12, "RPBE": -0.03, "rev-vdW-DF2": -0.11, "HSE06": -0.11}, "methods_on_its_sign": "too near zero to tell", "mean_from_6_to_9_in_the_cell": {"r²SCAN+rVV10": 0.21, "RPBE": 0.29, "rev-vdW-DF2": 0.18, "HSE06": 0.24}}, {"reaction": "OH(surface) + 1/2 Cl₂(g) → Cl(surface) + 1/2 O₂(g) + 1/2 H₂(g)", "mean_from_the_starting_surface": {"r²SCAN+rVV10": 1.4, "RPBE": 1.42, "rev-vdW-DF2": 1.45, "HSE06": 1.52}, "methods_on_its_sign": "they agree"}], "taking_off_an_atom": {"about": "The energy to take one atom of the surface into the gas, alone or with ligands from within 5 Å. PET-MAD-S ranked up to 12 unlike atoms that have enough within that reach, mostly with only their own and the nearest others, and DFT relaxed what the easiest of those left behind. That had no further search, so each value is an upper bound on its reaction's energy in this cell. A lone atom was taken from a modified site. Bonds and moves are net changes, since a like atom can drop into the hole. Only these products were tried.", "from_this_surface": [{"leaves_as": "SnCl₄(g)", "its_unpaired_electrons_in_r²SCAN+rVV10": 0, "energy_eV": {"r²SCAN+rVV10": 6.23, "RPBE": 1.69, "rev-vdW-DF2": 4.89, "HSE06": 4.37}, "methods_on_the_sign": "they agree", "bonds_cut": {"Sn–O": 5, "Sn–Cl": 4}, "its_ligands": "It had 1 of its 4 ligands, and took 3 from other atoms.", "atoms_tried": 3, "largest_move_of_the_rest_Å": 1.1}]}, "the_modified_layer": {"about": "All in r²SCAN+rVV10, as means over each group. For the surface's own atoms, two numbers are the values before and after the modification. Bonds are judged by distance. A back bond joins two of the starting surface's atoms, other than H and terminal groups, and counts as broken once it's 25% longer or another atom has gone into it. ICOHP (more negative for a stronger covalent bond, and not a bond energy) and the bond order ICOBI come from our DFT code's own, still provisional projection, and compare only between bonds of the same elements. Bader's charges are left out where their basins are in doubt. Löwdin's depend on the projection, and show only trends.", "added_atoms": [{"atoms": "6 Cl, bonded to 1 Sn", "height_over_those_Å": 2.34, "Bader_charge_e": -0.58, "Löwdin_charge_e": -0.32, "Cl–Sn": {"length_Å": 2.359, "ICOHP_eV": -5.45, "ICOBI": 0.73}}, {"atoms": "3 Cl, bonded to 2 Sn", "height_over_those_Å": 1.91, "Bader_charge_e": -0.56, "Löwdin_charge_e": -0.18, "Cl–Sn": {"length_Å": 2.502, "ICOHP_eV": -3.68, "ICOBI": 0.47}}], "lowest_and_highest_added_atom_over_the_starting_top_Å": [-0.58, -0.02], "mean_distance_to_the_nearest_like_added_atom_Å": {"Cl": 3.36}, "the_surface's_atoms": [{"atoms": "12 Sn, bonded to 1 Cl of the added atoms", "rise_Å": 0.0, "Bader_charge_e": [2.61, 2.54], "change_of_Löwdin_charge_e": -0.1, "back_bonds_an_atom": {"before": 5.5, "kept": 5.0, "lost_in_the_exchange": 0.5}, "kept_back_bonds": {"to": "O", "length_Å": [2.069, 2.061], "ICOHP_eV": [-4.64, -4.63], "ICOBI": [0.487, 0.485]}}], "broken_back_bonds_in_the_cell": 0}, "levels_eV": {"about": "The edges are the highest filled and lowest empty levels on the mesh, from the vacuum over the top face. The whole slab's are often states of its untreated back, so the upper half's take only levels with a third or more of their weight above about the starting slab's middle, and can jump by 1 eV or more as a level crosses that share. They are a thin slab's, which may be surface states, and aren't the bulk's ionisation energy or electron affinity.", "edges": {"r²SCAN+rVV10": {"before": {"whole_slab": [-7.49, -5.21], "upper_half": [-7.49, -5.21]}, "after": {"whole_slab": [-7.03, -6.26], "upper_half": [-7.03, -6.26]}}, "HSE06": {"before": {"whole_slab": [-8.39, -5.0], "upper_half": [-8.39, -5.0]}, "after": {"whole_slab": [-7.66, -6.04], "upper_half": [-7.66, -6.04]}}}, "rise_of_the_vacuum_level_over_the_held_atoms'_potential": {"r²SCAN+rVV10": 1.1, "RPBE": 1.08, "rev-vdW-DF2": 1.02, "HSE06": 1.09}}, "other_structures": {"others_that_r²SCAN+rVV10_relaxed_to_within_0.01_to_0.2_eV_a_cell": 2}, "structure": {"about": "Relaxed in r²SCAN+rVV10, in Cartesian Å, and without its 126 deepest atoms.", "cell": [[11.709, 0.0, 0.0], [4.018, 10.997, 0.0], [0.0, 0.0, 34.0]], "added": ["Cl 12.50 4.45 16.89", "Cl 7.25 0.79 16.89", "Cl 6.03 8.12 16.89", "Cl 3.08 6.76 16.88", "Cl 9.55 3.09 16.88", "Cl 8.32 10.42 16.88", "Cl 11.70 0.02 16.32", "Cl 10.47 7.35 16.32", "Cl 5.23 3.68 16.32"], "others": ["H 13.58 8.49 16.35", "H 3.09 1.16 16.35", "H 8.34 4.82 16.35", "O 13.12 9.14 15.77", "O 7.88 5.48 15.77", "O 2.64 1.81 15.77", "Sn 7.17 0.92 14.55", "Sn 12.41 4.58 14.55", "Sn 5.94 8.25 14.55", "Sn 8.55 10.10 14.53", "Sn 3.30 6.44 14.53", "Sn 9.77 2.77 14.53", "O 5.36 6.24 14.44", "O 10.61 9.91 14.44", "O 8.02 8.10 14.44", "O 9.24 0.77 14.44", "O 11.83 2.58 14.44", "O 2.78 4.44 14.44", "Sn 14.39 10.08 14.41", "Sn 11.80 8.27 14.41", "Sn 3.91 2.75 14.41", "Sn 6.56 4.60 14.41", "Sn 9.15 6.41 14.41", "Sn 1.32 0.94 14.41", "O 7.70 2.92 14.37", "O 5.10 1.10 14.37", "O 3.88 8.44 14.37", "O 10.35 4.77 14.37", "O 12.94 6.58 14.37", "O 6.47 10.25 14.37", "O 10.46 7.36 13.19", "O 11.69 0.03 13.19", "O 5.22 3.69 13.19", "O 13.07 9.21 13.14", "O 7.83 5.55 13.14", "O 2.59 1.88 13.14"]}, "run_times": ["r²SCAN+rVV10 relaxation of the starting surface in our DFT code, with other functionals' single points (180 atoms): 3,320 s on 16 vCPUs (Intel Xeon).", "r²SCAN+rVV10 relaxations of a gas in our DFT code, with other functionals' single points, 6 runs (2 to 5 atoms): 29 to 800 s each on 8 vCPUs (AMD EPYC).", "r²SCAN+rVV10 relaxations with the treatment undone, in our DFT code (180 atoms): 769 s on 16 vCPUs (Intel Xeon).", "HSE06 single points in our DFT code, from r²SCAN+rVV10's states (180 atoms): 2,795 s on 32 vCPUs (AMD EPYC 9755).", "basin hopping on the learned potentials PET-MAD-XS and PET-MAD-S (1.6), 2 runs (171 atoms): 7,118 to 7,517 s each on 16 vCPUs (AMD EPYC).", "r²SCAN+rVV10 relaxations of a coverage's candidates in our DFT code, with other functionals' single points (171 atoms): 3,263 s on 16 vCPUs (AMD EPYC).", "relaxations with a learned potential, and not DFT (171 atoms): 2 s on one shared H100.", "r²SCAN+rVV10 relaxations of the surfaces that products leave behind, in our DFT code, with other functionals' single points (166 atoms): 1,151 s on 16 vCPUs (AMD EPYC).", "HSE06 single points in our DFT code, from r²SCAN+rVV10's states (171 atoms): 106 s on one H100."]}